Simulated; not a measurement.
{"formula": "Ba5Si2Te", "space_group": "I4/mcm", "property": "orbital make-up of the electronic states", "method": {"name": "r²SCAN, with Löwdin's projections of the states", "program": "our DFT code", "known_error": "In our tests on 61 crystals, our DFT code and VASP agreed within 0.05 eV on a centre and 1 point on a share nine times in ten, but another choice of orbitals often changes a share by 10 to 60% of itself, and typically moves a centre by 0.1 eV, or by 0.3 for an early metal's d and 0.7 for a metal's p."}, "notes": ["Our DFT code projects the states on free atoms' orbitals, made orthogonal by Löwdin's method, and our own script averages over energy, so counts and shares are approximate.", "A shell's centre is the mean energy of the middle 80% of its filled states, over all its element's atoms, and its marks are the means around their 10% and 90% points. Its count includes its share of the bonds, so a formally empty shell has one too.", "Energies are from the Fermi level, and states are counted down to −17 eV. A shell may have gaps between its marks, so its centre is a mean and needn't be a level. Weight in a distant band can pull a mark far out, and the centre too.", "Densities of states are of both spins, and are converged to about 5%, except beside narrow peaks and in dips. Those at the Fermi level are averaged over about 0.1 eV, so beside a steep edge they take in its tail.", "The rest of the states lies in shells that aren't named, such as most elements' outer s, or in no orbital, as between the atoms. Most metals' empty p shells aren't projected on, so their neighbours' counts and shares take in part of that weight.", "The empty d shell of Ba is projected on for the shares, and not for the counts.", "The d shell of Ba is wide enough to take in part of the neighbours' states, so its weight at the Fermi level can be too high.", "These states are calculated without spin–orbit coupling, which would split Ba 5p and Te 5p."], "caution": "The crystal's structure or ground state is in some doubt; see the notes after the results.", "structure": {"cell": {"a": 8.776, "c": 16.099}, "sites": [["Ba", "4c", 0, 0, 0], ["Ba", "16l", 0.1707, 0.6707, 0.1399], ["Si", "8h", 0.3956, 0.8956, 0], ["Te", "4a", 0, 0, 0.25]], "relaxed_in": "r²SCAN", "starting_structure": "a calculated one from the Alexandria database"}, "values": {"filled_shells": {"Ba 5p": {"electrons_per_atom": 6.0, "centre_eV": -14.66, "lower_mark_eV": -15.3, "upper_mark_eV": -14.4}, "Si 3p": {"electrons_per_atom": 4.0, "centre_eV": -1.78, "lower_mark_eV": -4.5, "upper_mark_eV": -0.9}, "Te 5s": {"electrons_per_atom": 1.9, "centre_eV": -12.08, "lower_mark_eV": -12.7, "upper_mark_eV": -12.0}, "Te 5p": {"electrons_per_atom": 5.3, "centre_eV": -3.86, "lower_mark_eV": -4.1, "upper_mark_eV": -3.4}}, "states_at_the_fermi_level_per_eV_per_atom": 0.64, "mean_states_per_eV_per_atom_in_ranges_from_the_fermi_level": {"−1.5 to 0 eV": 0.49, "−0.3 to 0 eV": 0.41, "0 to 0.3 eV": 1.03, "0 to 1.5 eV": 1.07}, "shares_at_the_fermi_level_percent": {"Ba 5d": 79, "Si 3p": 7, "Te 5p": 1, "Te 5s": 1, "the rest": 12}, "states_at_the_fermi_level_per_eV_per_atom_of_its_element": {"Ba 5d": 0.81, "Si 3p": 0.18, "Te 5s": 0.035, "Te 5p": 0.037}}, "ground_state": {"method": "r²SCAN", "program": "our DFT code", "energy_above_hull_meV_per_atom": 78, "magnetic_order": "ferromagnetic"}, "notes_on_the_results": {"notes": ["Within 1.5 eV of the Fermi level the density of states, per eV and atom and averaged over about 0.1 eV, is highest (1.83) at +0.55 eV. It stays above half of that from +0.12 to +1.03 eV. Within 1.5 eV of the Fermi level it is lowest (0.063) at −0.40 eV.", "The remaining notes are on the crystal's structure and ground state.", "DFT often gives a metal weak moments that the real one lacks, so this one's may not be real."]}, "run_times": {"this_property": ["Our DFT code, r²SCAN single point with density of states, 4 runs (16 atoms, 9×9×9 k-mesh for the density of states, spin-polarised): from 67 s to 3.2 min (both of those: 5×5×5 k-mesh) on 16 vCPUs, summing to 7.4 min.", "Of these, the runs added for the analysis of the shells (methods run: r²SCAN) used 76 vCPU-minutes.", "Of these, the runs added for the analysis of the Fermi level (methods run: r²SCAN) used 42 vCPU-minutes.", "A calculation may also rest on runs that weren't added for it."]}}